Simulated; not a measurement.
{"formula": "LaTiGe3", "space_group": "P6_3/mmc", "property": "orbital make-up of the electronic states", "method": {"name": "r²SCAN, with Löwdin's projections of the states", "program": "our DFT code", "known_error": "In our tests on 61 crystals, our DFT code and VASP agreed within 0.05 eV on a centre and 1 point on a share nine times in ten, but another choice of orbitals often changes a share by 10 to 60% of itself, and typically moves a centre by 0.1 eV, or by 0.3 for an early metal's d and 0.7 for a metal's p."}, "notes": ["Our DFT code projects the states on free atoms' orbitals, made orthogonal by Löwdin's method, and our own script averages over energy, so counts and shares are approximate.", "A shell's centre is the mean energy of the middle 80% of its filled states, over all its element's atoms, and its marks are the means around their 10% and 90% points. Its count includes its share of the bonds, so a formally empty shell has one too.", "Energies are from the Fermi level, and states are counted down to −12 eV, or −17 for La 5d, Ti 3d, Ge 4s and Ge 4p. A shell may have gaps between its marks, so its centre is a mean and needn't be a level. Weight in a distant band can pull a mark far out, and the centre too.", "Densities of states are of both spins, and are converged to about 5%, except beside narrow peaks and in dips. Those at the Fermi level are averaged over about 0.1 eV, so beside a steep edge they take in its tail.", "The rest of the states lies in shells that aren't named, such as most elements' outer s, or in no orbital, as between the atoms. Most metals' empty p shells aren't projected on, so their neighbours' counts and shares take in part of that weight.", "The d shell of La is wide enough to take in part of the neighbours' states, so its weight in the filled states and at the Fermi level can be too high.", "The f shell of La is empty in the free atom, so its count is mixed in from other states, and its weight in the filled states and at the Fermi level depends much on the projection."], "values": {"filled_shells": {"La 5d": {"electrons_per_atom": 2.1, "centre_eV": -3.3, "lower_mark_eV": -8.8, "upper_mark_eV": -1.0}, "La 4f": {"electrons_per_atom": 0.2, "centre_eV": -1.62, "lower_mark_eV": -5.4, "upper_mark_eV": -0.4}, "Ti 3d": {"electrons_per_atom": 3.0, "centre_eV": -1.82, "lower_mark_eV": -5.0, "upper_mark_eV": -0.6}, "Ge 4s": {"electrons_per_atom": 1.4, "centre_eV": -8.75, "lower_mark_eV": -11.2, "upper_mark_eV": -5.8}, "Ge 4p": {"electrons_per_atom": 2.8, "centre_eV": -2.95, "lower_mark_eV": -6.9, "upper_mark_eV": -1.1}}, "states_at_the_fermi_level_per_eV_per_atom": 0.25, "mean_states_per_eV_per_atom_in_ranges_from_the_fermi_level": {"−1.5 to 0 eV": 0.52, "−0.3 to 0 eV": 0.19, "0 to 0.3 eV": 0.33, "0 to 1.5 eV": 0.56}, "shares_at_the_fermi_level_percent": {"Ti 3d": 44, "Ge 4p": 29, "La 5d": 12, "La 4f": 7, "Ge 4s": 4, "the rest": 4}, "states_at_the_fermi_level_per_eV_per_atom_of_its_element": {"La 5d": 0.15, "La 4f": 0.081, "Ti 3d": 0.55, "Ge 4s": 0.017, "Ge 4p": 0.12}}, "structure": {"cell": {"a": 6.299, "c": 5.946}, "sites": [["La", "2c", "1/3", "2/3", 0.25], ["Ti", "2a", 0, 0, 0], ["Ge", "6h", 0.8024, 0.6048, 0.25]], "relaxed_in": "r²SCAN", "starting_structure": "a calculated one from the Materials Project"}, "ground_state": {"method": "r²SCAN", "program": "our DFT code", "energy_above_hull_meV_per_atom": 0, "magnetic_order": "none"}, "notes_on_the_results": {"notes": ["Within 1.5 eV of the Fermi level the density of states, per eV and atom and averaged over about 0.1 eV, is highest (1.14) at the upper end of that range. Within 1.5 eV of the Fermi level it is lowest (0.14) at −0.30 eV."]}, "run_times": {"this_property": ["Our DFT code, r²SCAN single point with density of states (10 atoms, 294 k-points, 1,584-point k-mesh for the density of states): 24 s on 16 vCPUs (AMD EPYC)."]}}